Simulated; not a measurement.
{"formula": "CrMn2ZnN", "space_group": "P4/mmm", "property": "altermagnetism and spin splitting", "method": {"name": "r²SCAN", "program": "dft", "known_error": "Its classing of a given order agreed with a second analysis for all 137 antiferromagnets in our tests, so it is as sure as the calculated order and structure."}, "notes": ["The remaining notes are on the crystal's structure and ground state.", "A non-collinear magnetic order, of which none was calculated, may be lower.", "r²SCAN can give a metal moments that are too large, or that the real one lacks, and can choose the wrong order.", "r²SCAN's large moments on Mn made several metals' volumes over 5% too large in our tests."], "caution": "The crystal's structure or ground state is in some doubt; see the notes after the results.", "values": {"is_altermagnet": false, "largest_spin_moment_within_a_sphere_μB": 3.15}, "structure": {"cell": {"a": 3.987, "c": 3.878}, "sites": [["Cr", "1a", 0, 0, 0], ["Mn", "2e", 0, 0.5, 0.5], ["Zn", "1c", 0.5, 0.5, 0], ["N", "1b", 0, 0, 0.5]], "relaxed_in": "r²SCAN", "starting_structure": "a calculated one from the Alexandria database"}, "ground_state": {"method": "r²SCAN", "program": "dft", "energy_above_hull_meV_per_atom": 48, "magnetic_order": "antiferromagnetic", "kind_of_order_is_decided_in_this_method": false}, "notes_on_the_results": {"notes": ["In the calculated order, spins are opposed in half of the Cr–Mn pairs at 2.78 Å and in none of the Mn–Mn pairs at 2.82 Å. The real crystal's pattern can be another.", "It isn't an altermagnet, since a translation takes one spin's atoms to the other's, which makes the two spins' bands the same at every k-point. None of the orders that were searched is one.", "The remaining notes are on the crystal's structure and ground state.", "The magnetic order is undecided, since the lowest states are too close to rank with confidence.", "In its magnetic order, a distortion shifts atoms by up to 0.07 Å, which is averaged out in the structure that is given."]}}